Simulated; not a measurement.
{"formula": "LiCo2O4", "space_group": "P2/m", "property": "relaxed structure and formation energy", "method": {"name": "r²SCAN+U (U = 2.3 eV on Co)", "program": "dft", "known_error": "On oxides and halides with a U in our tests, it missed measured formation enthalpies by 0.03 eV per atom and volumes by 1% on average. Its competing phases and elements may have used any of our builds. Put on one zero, their energies agreed within 0.13 meV per atom in nine of ten, but about one magnetic run in fifty ended in another state."}, "notes": ["A learned potential took the relaxation's first steps, and DFT finished it. No distortion of lower symmetry was looked for, except any that an order of spins or orbitals brings, so the crystal may be unstable against one.", "The hull is built from a list of measured and predicted phases of these elements, in the same method. Most of those were relaxed by a learned potential and then loosely by DFT, which in a few left the potential's cell as it was.", "The energies of the metals with a U, and of O₂, F₂ and Cl₂, each have a shift that is fitted to measured formation enthalpies.", "A label such as Co1 counts that element's sites, in the structure's order.", "The formation energy is relative to bcc Li, Co's fitted energy and O₂'s fitted energy.", "A real form can lie above another if it is made at high pressure or temperature. DFT can also misrank two forms, as r²SCAN puts rutile above anatase, and hcp Co above bcc.", "Its gap is called direct or indirect in the zone of the magnetic cell, which is twice as large as the crystal's primitive cell and folds its bands.", "In our tests on oxides, the gap in r²SCAN with a U missed measured ones by 0.5 eV on average, and was about as often too wide as too narrow.", "r²SCAN+U can choose the wrong magnetic order, or give one to a crystal that really has none."], "caution": "Some of these results are doubtful; see the notes after them.", "values": {"formation_energy_eV_per_atom": -1.358, "energy_above_hull_meV_per_atom": 49, "band_gap_eV": 1.41, "gap_is_direct": false, "least_direct_gap_eV": 1.48, "density_g_per_cm3": 4.83, "volume_Å3_per_atom": 9.28, "magnetic_order": "antiferromagnetic", "kind_of_order_is_decided_in_this_method": true, "net_moment_μB_per_formula_unit": 0.0, "dimensions_of_bonding": 3, "is_polar": false, "nearest_neighbours_Å": {"Co–O": 1.86, "Li–O": 2.1}, "neighbours": {"Li": "6 O (4 at 2.10 and 2 at 2.17 Å) [LiO₆ octahedron, angles 79 to 101°]", "Co1": "6 O (2 at 1.86 and 4 at 1.87 Å) [CoO₆ octahedron, angles 83 to 97°]", "Co2": "6 O (2 at 1.90 and 4 at 1.92 Å) [CoO₆ octahedron, angles 83 to 97°]", "O1": "3 Co (2 at 1.87 and 1 at 1.90 Å) and 1 Li at 2.17 Å", "O2": "3 Co (1 at 1.86 and 2 at 1.92 Å) and 2 Li at 2.10 Å"}, "shortest_distances_of_other_pairs_Å": {"Co–Co": 2.79, "Li–Li": 2.81, "Li–Co": 2.85}, "lowest_mixture_of_other_formulas": [{"formula": "LiCoO2", "space_group": "R-3m", "share_of_atoms": 0.571, "formation_energy_eV_per_atom": -1.699, "structure_is_from": "the Materials Project"}, {"formula": "Co3O4", "space_group": "Fd-3m", "share_of_atoms": 0.333, "formation_energy_eV_per_atom": -1.309, "structure_is_from": "the Materials Project"}, {"formula": "O2", "share_of_atoms": 0.095}], "energy_above_that_mixture_meV_per_atom": 49}, "structure": {"cell": {"a": 4.829, "b": 2.809, "c": 5.091, "beta": 109.9}, "sites": [["Li", "1a", 0, 0, 0], ["Co", "1f", 0, 0.5, 0.5], ["Co", "1g", 0.5, 0, 0.5], ["O", "2m", 0.2321, 0, 0.7015], ["O", "2n", 0.2515, 0.5, 0.2922]], "relaxed_in": "r²SCAN+U (U = 2.3 eV on Co)", "before_relaxation": {"source": "a calculated one from the Materials Project", "space_group": "P2/m", "cell": {"a": 4.82, "b": 2.843, "c": 5.106, "beta": 108.16}, "sites": [["Li", "1a", 0, 0, 0], ["Co", "1f", 0, 0.5, 0.5], ["Co", "1g", 0.5, 0, 0.5], ["O", "2m", 0.2322, 0, 0.6982], ["O", "2n", 0.2659, 0.5, 0.2924]]}}, "notes_on_the_results": {"notes": ["Through its 6 O, Li shares edges with 2 Li and 6 Co, and corners with 6 Co. Through its 6 O, Co1 shares edges with 4 Li and 6 Co. Through its 6 O, Co2 shares edges with 2 Li and 6 Co, and corners with 6 Li.", "Another structure of this formula, one from the Materials Project in space group I4_1/amd, lies 42 meV per atom below the crystal. That structure has a formation energy of −1.401 eV per atom and 9.0 Å³ per atom, and is listed with 56 atoms in its primitive cell. On its own mesh of k-points, that structure's gap is 1.6 eV in r²SCAN+U (a full calculation may find another magnetic order, and a gap that differs by about 1 eV).", "The relaxed crystal is itself among the listed phases, one from the Materials Project, and the Materials Project or the COD lists a sample in its space group.", "Occupations of the d shells' natural orbitals, out of 1 for each spin, with U = 2.3 eV on Co: Co1, majority 1.00 × 3, 0.56, 0.55 and minority 0.99 × 2, 0.42 × 2, 0.17; Co2, 0.99 × 2, 0.98, 0.33, 0.32 in both spins.", "The electrons with a U may settle in several states, and this is the lowest that a search found in this cell."]}, "run_times": {"relaxation_and_ground_state": ["r²SCAN+U single point, 31 runs: from 6 s (7 atoms, 140 k-points, light settings) to 37 s (7 atoms, 360 k-points, spin-polarised, light settings) on 4 vCPUs (AMD EPYC), summing to 8.9 min.", "r²SCAN+U single point, 4 runs (14 atoms, spin-polarised): from 13 s (180 k-points, light settings) to 22 s (192 k-points, light settings) on 16 vCPUs (AMD EPYC), summing to 69 s.", "r²SCAN+U search for the lowest filling of the orbitals, 3 runs (spin-polarised, light settings): from 21 s (14 atoms, 3×3×3 k-mesh) to 3.4 min (7 atoms, 45 k-points) on 4 vCPUs (AMD EPYC), summing to 6.3 min.", "r²SCAN+U relaxation (7 atoms, 140 k-points, spin-polarised, 6 steps): 18 s on 4 vCPUs (AMD EPYC).", "r²SCAN+U relaxation (14 atoms, 64 k-points, spin-polarised, 5 steps): 14 s on 16 vCPUs (AMD EPYC).", "r²SCAN+U single point with band energies, 2 runs (14 atoms, 320 k-points, spin-polarised): 17 s (bands at 10 k-points) and 24 s (bands at 129 k-points) on 16 vCPUs (AMD EPYC).", "Together these used 95 vCPU-minutes."]}}